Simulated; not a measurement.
{"formula": "MgZnSe2", "space_group": "I-42d", "property": "effective masses", "method": {"name": "r²SCAN+rVV10 without spin–orbit coupling or phonons, as the bare bands' conductivity masses, averaged over each edge's carriers at 300 K", "program": "The DFT code and BoltzTraP2 26.3.1", "known_error": "In our tests against HSE06 with spin–orbit coupling, r²SCAN's mean masses were 8% off for the electrons of 12 semiconductors and 13% off for the holes of nine, which were mostly too light."}, "notes": ["A carrier's mass is the harmonic mean over directions.", "The distance to the next band is the least at one k-point, among the states within 0.1 eV of the edge.", "The remaining notes are on the crystal's structure and ground state.", "The gap in r²SCAN+rVV10 is typically 20 to 30% too narrow, by our tests."], "values": {"electron_mass_mₑ": 0.18, "electron_masses_by_direction_mₑ": {"in the ab plane": 0.18, "along c": 0.18}, "electron_density_of_states_mass_mₑ": 0.18, "effective_density_of_conduction_states_at_300_K_per_cm3": 1.9e+18, "conduction_bottom_at": "Γ", "distance_to_the_next_conduction_band_eV": 0.82, "hole_mass_mₑ": 0.94, "hole_masses_by_direction_mₑ": {"in the ab plane": 0.95, "along c": 0.91}, "hole_density_of_states_mass_mₑ": 2.5, "effective_density_of_valence_states_at_300_K_per_cm3": 9.7e+19, "valence_top_at": "Γ", "distance_to_the_next_valence_band_eV": 0.0}, "structure": {"cell": {"a": 5.8, "c": 11.514}, "sites": [["Mg", "4a", 0, 0, 0], ["Zn", "4b", 0, 0, 0.5], ["Se", "8d", 0.2657, 0.25, 0.125]], "relaxed_in": "r²SCAN+rVV10", "starting_structure": "a calculated one from the Alexandria database"}, "ground_state": {"method": "r²SCAN+rVV10", "program": "dft", "energy_above_hull_meV_per_atom": 25, "magnetic_order": "none"}, "run_times": {"this_property": ["r²SCAN+rVV10 single point with band energies (8 atoms, 75 k-points, bands at 30 k-points): 12 s on 4 vCPUs (AMD EPYC).", "r²SCAN+rVV10 single point with band energies, 5 runs (8 atoms, 75 k-points): from 10 s (bands at 254 k-points) to 15 s (bands at 320 k-points) on 16 vCPUs (AMD EPYC), summing to 61 s.", "BoltzTraP2, band interpolation and Boltzmann transport (8 atoms, 4 bands, 661 irreducible k-points): 16 s on 4 vCPUs (AMD EPYC).", "Together these used 18 vCPU-minutes."]}}